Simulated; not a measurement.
{"material": "I4/mmm In(101) on Pnma GeS(100)", "family": "metals on semiconductors and insulators", "design": {"substrate": "GeS", "film": "In", "fit": 1}, "method": "One abrupt interface between two stoichiometric slabs in vacuum, at 0 K, with the film strained to the substrate. Indices are on the axes of each space group's standard setting. Each crystal was relaxed beforehand in r²SCAN+rVV10 in VASP. The learned potential PET-MAD ranked its faces and endings, and with D3 chose the arrangement, and but for magnetic metals and some other magnets set the film's thinning and inner displacements and each slab's far face, which DFT holds as they are. r²SCAN+rVV10 in our DFT code (PAW, 480 eV, dipole correction) relaxed up to 6 Å on each side of the interface, and the same atoms of each slab alone, for up to three pairs of endings. The values are those of the pair with the highest work of separation less the cost of its two cuts, which is the potential's less what the bare slabs gain in DFT. Band edges are those of the unstrained bulk crystals in HSE06, plus any spin–orbit shift from r²SCAN in VASP, lined up by the atoms' potentials in each slab's middle, and followed to the interface along any field there.", "check_against_measurements": {"summary": "The barriers were compared with published measurements on 249 pairs, whatever face was measured and with a pair's two barriers related by its measured gap, and were 0.45 eV off for electrons and 0.53 for holes (root mean square), with the largest misses on wide gaps. Their differences between two substrates under one metal beat predicting none, though for electrons only narrowly without the gaps of over 5 eV, but those between two metals on one substrate didn't: they were 0.44 eV off against 0.38, though 70% of those measured at 0.2 eV or more had the right sign. The works were compared with those of 62 pairs, mostly from liquid drops on ceramics or glass and then raised by 28% (the median by which the solid metals' calculated surface energies exceed their liquids' measured surface tensions), and were 0.76 J/m² too high on average, most of all on nitrides, SiC and diamond, and their differences were worse than predicting none (1.04 against 0.54 J/m²). The dipole is unchecked. Where two metals' barriers were calculated to differ by 0.65 eV or more, the measured difference was typically a third of that, so a ranking of metals is the calculation's, and may not hold in real contacts. The 25 electron barriers that were calculated at 0.6 eV or less, with 1.5 eV or more for holes, were 0.5 eV too low on average. About a fifth of the library was added after this comparison: most of its magnets, ordered alloys and semimetals, every crystal of over 24 atoms, and those with Pr, Nd or a noble gas. Eleven electron barriers with those metals, seven of them Cr's, were then 0.77 eV off, or 0.43 without Cr on BN, which was 2.2 eV too low. Three more were stopped unfinished.", "properties": {"electron barrier": {"bar": "missed, with an error in a change of substrate of 0.63 eV, against a bar of 0.40 and 1.31 for predicting no change", "least_change_taken_as_resolved": "0.65 eV"}, "hole barrier": {"bar": "missed, with an error in a change of substrate of 0.80 eV, against a bar of 0.40 and 1.71 for predicting no change", "least_change_taken_as_resolved": "0.8 eV"}}, "failed": {"a barrier's change between two metals on one substrate": "an error of 0.44 eV, against a bar of 0.40 and 0.38 for predicting no change", "work of separation": "an error in a change of 1.04 J/m², against a bar of 0.45 and 0.54 for predicting no change"}}, "warnings": ["Nothing tests how far the two crystals would react in time, or whether this interface could be grown. Other faces, endings or oxygen contents can give very different values."], "caution": "Some of these results are doubtful; see the notes after them.", "substrate": {"formula": "GeS", "space_group": "Pnma", "face": "(100)", "cells_in_the_ending": 1, "outer_planes_before_relaxing": "GeS, GeS at 2.5 Å", "on_the_relaxed_bare_face": "each element's outermost atom lies at a depth of 0.0 Å for Ge and 0.3 Å for S", "hse06_gap_eV": 1.69, "r2scan_rvv10_gap_without_spin_orbit_coupling_eV": 1.3, "spin_orbit_coupling_included": true, "bare_ionisation_energy_eV": 5.16, "bare_electron_affinity_eV": 3.47}, "film": {"formula": "In", "space_group": "I4/mmm", "face": "(101)", "cells_in_the_ending": 1, "outer_planes_before_relaxing": "In, In at 2.7 Å", "note": "The lattice lengths are the unstrained crystal's, and the bare levels the strained film's.", "bare_work_function_eV": 4.02}, "fit": "7 cells of In(101) on 4 of GeS(100), with [15-1] along [021], in 63.5 Å² and 115 atoms; the film is strained by +0.2% and −5.0% in the plane and +4.1% along its normal", "values": {"electron_barrier_eV": 0.64, "hole_barrier_eV": 1.04, "work_of_separation_J_per_m2": 0.52, "shortest_distance_across_A": 3.09, "interface_dipole_eV": -0.09}, "standard_errors": {}, "definitions": {"electron_barrier_eV": "The substrate's conduction edge less the Fermi level.", "hole_barrier_eV": "The Fermi level less the substrate's valence edge.", "work_of_separation_J_per_m2": "The energy to part the interface into two relaxed slabs, with the film still strained.", "shortest_distance_across_A": "The shortest distance between an atom of the substrate and one of the film.", "interface_dipole_eV": "How far joining raises the film's levels against the substrate's, from where a common vacuum level puts them."}, "search": ["the learned potential PET-MAD, with D3's dispersion, relaxed 32 placings, and has a work of separation of 0.49 J/m² for this one", "GeS ends, before relaxing and in one cell of its face, in GeS, GeS at 2.5 Å"], "other_endings": [], "bonding": "shortest distance across 3.09 Å (In–Ge, the film's atom first); contacts within 1.17 times their covalent radii and 0.7 Å of both atoms' shortest: none", "structure": {"cell_A": [[7.204, 4.409, 0.0], [-7.204, 4.409, 0.0], [0.0, 0.0, 51.2]], "symbols": "Ge S S Ge Ge S S Ge Ge S S Ge Ge S S Ge Ge S S Ge Ge S S Ge Ge S S Ge Ge S S Ge Ge S S Ge Ge S S Ge Ge S S Ge Ge S S Ge Ge S S Ge Ge S S Ge Ge S S Ge Ge S S Ge Ge S S Ge Ge S S Ge Ge S S Ge Ge S S Ge In In In In In In In In In In In In In In In In In In In In In In In In In In In In In In In In In In In", "substrate_atoms": 80, "positions_from_the_learned_potential_A": [[-0.9, 7.06, 6.58], [4.5, 4.25, 6.89], [-0.9, 6.47, 8.92], [-2.7, 4.87, 9.22], [-0.9, 8.24, 11.95], [-2.7, 6.64, 12.24], [-0.9, 4.44, 14.31], [-2.7, 6.03, 14.61], [-0.9, 7.19, 17.2], [4.5, 4.38, 17.5], [-0.9, 6.58, 19.57], [-2.7, 4.99, 19.87], [-0.9, 8.24, 22.46], [-2.7, 6.64, 22.76], [-0.9, 4.44, 24.83], [-2.7, 6.03, 25.12], [-0.9, 7.07, 27.84], [4.5, 4.24, 28.13], [-0.89, 6.45, 30.27], [-2.69, 4.83, 30.49], [2.7, 2.65, 6.58], [0.9, 4.25, 6.89], [2.7, 2.06, 8.92], [-6.3, 4.87, 9.22], [2.7, 3.83, 11.95], [0.9, 2.24, 12.24], [-4.5, 4.44, 14.31], [0.9, 1.63, 14.61], [2.7, 2.78, 17.2], [0.9, 4.38, 17.5], [2.7, 2.17, 19.57], [0.9, 0.58, 19.87], [2.7, 3.83, 22.46], [0.9, 2.24, 22.76], [-4.5, 4.44, 24.83], [0.9, 1.63, 25.12], [2.71, 2.64, 27.85], [0.91, 4.24, 28.12], [2.72, 2.04, 30.27], [-6.31, 4.87, 30.53], [2.7, 7.06, 6.58], [-6.3, 4.25, 6.89], [2.7, 6.47, 8.92], [0.9, 4.87, 9.22], [-4.5, 3.83, 11.95], [0.9, 6.64, 12.24], [2.7, 4.44, 14.31], [0.9, 6.03, 14.61], [-4.5, 2.78, 17.2], [-6.3, 4.38, 17.5], [2.7, 6.58, 19.57], [0.9, 4.99, 19.87], [-4.5, 3.83, 22.46], [0.9, 6.64, 22.76], [2.7, 4.44, 24.83], [0.9, 6.03, 25.12], [2.69, 7.08, 27.81], [-6.31, 4.26, 28.14], [2.7, 6.49, 30.23], [0.92, 4.87, 30.47], [-0.9, 2.65, 6.58], [-2.7, 4.25, 6.89], [-0.9, 2.06, 8.92], [4.51, 4.87, 9.22], [-0.9, 3.83, 11.95], [-2.7, 2.24, 12.24], [6.3, 4.44, 14.31], [4.5, 6.03, 14.61], [-0.9, 2.78, 17.2], [-2.7, 4.38, 17.5], [-0.9, 2.17, 19.57], [4.5, 4.99, 19.87], [-0.9, 3.83, 22.46], [-2.7, 2.24, 22.76], [6.3, 4.44, 24.83], [4.5, 6.03, 25.12], [-0.9, 2.65, 27.81], [-2.69, 4.26, 28.12], [-0.9, 2.08, 30.21], [4.51, 4.91, 30.5], [-1.65, 2.42, 44.62], [4.19, 5.54, 41.84], [-3.36, 2.98, 39.08], [-1.61, 2.07, 36.28], [0.08, 1.13, 33.59], [-3.71, 4.93, 44.62], [-5.08, 3.65, 41.84], [-5.42, 5.5, 39.08], [-3.64, 4.57, 36.3], [-2.06, 3.68, 33.33], [1.44, 3.05, 44.62], [0.07, 1.76, 41.84], [-0.27, 3.61, 39.08], [1.48, 2.7, 36.32], [-4.06, 6.24, 33.57], [2.47, 6.19, 44.62], [1.1, 4.91, 41.84], [0.76, 6.76, 39.08], [2.51, 5.83, 36.3], [4.21, 4.87, 33.5], [-6.8, 4.3, 44.62], [-0.96, 7.43, 41.84], [5.9, 4.87, 39.08], [0.48, 8.35, 36.33], [2.15, 7.39, 33.52], [-0.62, 5.56, 44.62], [-1.99, 4.28, 41.84], [-2.33, 6.13, 39.08], [-0.57, 5.2, 36.28], [1.04, 4.26, 33.41], [4.52, 3.68, 44.62], [3.16, 2.39, 41.84], [2.82, 4.24, 39.08], [4.58, 3.33, 36.33], [-0.92, 6.82, 33.5]], "relaxed_positions_A": [[-0.9, 7.06, 6.58], [4.5, 4.25, 6.89], [-0.9, 6.47, 8.92], [-2.7, 4.87, 9.22], [-0.9, 8.24, 11.95], [-2.7, 6.64, 12.24], [-0.9, 4.44, 14.31], [-2.7, 6.03, 14.61], [-0.9, 7.19, 17.2], [4.5, 4.38, 17.5], [-0.9, 6.58, 19.57], [-2.7, 4.99, 19.87], [-0.9, 8.24, 22.46], [-2.7, 6.64, 22.76], [-0.9, 4.44, 24.83], [-2.7, 6.03, 25.12], [-0.91, 7.12, 27.81], [4.49, 4.29, 28.08], [-0.91, 6.51, 30.21], [-2.72, 4.89, 30.45], [2.7, 2.65, 6.58], [0.9, 4.25, 6.89], [2.7, 2.06, 8.92], [-6.3, 4.87, 9.22], [2.7, 3.83, 11.95], [0.9, 2.24, 12.24], [-4.5, 4.44, 14.31], [0.9, 1.63, 14.61], [2.7, 2.78, 17.2], [0.9, 4.38, 17.5], [2.7, 2.17, 19.57], [0.9, 0.58, 19.87], [2.7, 3.83, 22.46], [0.9, 2.24, 22.76], [-4.5, 4.44, 24.83], [0.9, 1.63, 25.12], [2.69, 2.7, 27.81], [0.89, 4.29, 28.08], [2.69, 2.11, 30.22], [-6.33, 4.92, 30.49], [2.7, 7.06, 6.58], [-6.3, 4.25, 6.89], [2.7, 6.47, 8.92], [0.9, 4.87, 9.22], [-4.5, 3.83, 11.95], [0.9, 6.64, 12.24], [2.7, 4.44, 14.31], [0.9, 6.03, 14.61], [-4.5, 2.78, 17.2], [-6.3, 4.38, 17.5], [2.7, 6.58, 19.57], [0.9, 4.99, 19.87], [-4.5, 3.83, 22.46], [0.9, 6.64, 22.76], [2.7, 4.44, 24.83], [0.9, 6.03, 25.12], [2.68, 7.13, 27.79], [-6.33, 4.31, 28.09], [2.68, 6.53, 30.18], [0.89, 4.91, 30.44], [-0.9, 2.65, 6.58], [-2.7, 4.25, 6.89], [-0.9, 2.06, 8.92], [4.51, 4.87, 9.22], [-0.9, 3.83, 11.95], [-2.7, 2.24, 12.24], [6.3, 4.44, 14.31], [4.5, 6.03, 14.61], [-0.9, 2.78, 17.2], [-2.7, 4.38, 17.5], [-0.9, 2.17, 19.57], [4.5, 4.99, 19.87], [-0.9, 3.83, 22.46], [-2.7, 2.24, 22.76], [6.3, 4.44, 24.83], [4.5, 6.03, 25.12], [-0.92, 2.71, 27.79], [-2.72, 4.31, 28.08], [-0.92, 2.13, 30.18], [4.48, 4.94, 30.46], [-1.29, 2.05, 44.47], [4.55, 5.18, 41.7], [-3.0, 2.62, 38.93], [-1.54, 2.09, 36.19], [0.02, 1.24, 33.54], [-3.35, 4.57, 44.47], [-4.71, 3.29, 41.7], [-5.06, 5.14, 38.93], [-3.58, 4.59, 36.17], [-2.07, 3.76, 33.45], [1.8, 2.68, 44.47], [0.43, 1.4, 41.7], [0.09, 3.25, 38.93], [1.55, 2.71, 36.21], [-4.11, 6.32, 33.53], [2.83, 5.83, 44.47], [1.46, 4.55, 41.7], [1.12, 6.4, 38.93], [2.59, 5.84, 36.2], [4.15, 4.98, 33.53], [-6.44, 3.94, 44.47], [-0.6, 7.06, 41.7], [6.27, 4.51, 38.93], [0.55, 8.35, 36.19], [2.09, 7.49, 33.48], [-0.26, 5.2, 44.47], [-1.63, 3.92, 41.7], [-1.97, 5.77, 38.93], [-0.51, 5.22, 36.18], [1.03, 4.37, 33.5], [4.89, 3.31, 44.47], [3.52, 2.03, 41.7], [3.18, 3.88, 38.93], [4.66, 3.32, 36.2], [-1.0, 6.9, 33.49]], "largest_force_eV_per_A": 0.028}, "notes_on_the_results": {"known_limit": "Against measurements of liquid metals on crystals with a gap, this method's works of separation did worse than predicting no change. They are those of ideal, clean faces, and can be many times the measured ones, above all on diamond, SiC and nitrides. ", "warnings": ["The calculated cell of In differs in shape from its measured one by over 5%, so the fit and the strains may not be the real crystal's."]}, "run_times": ["structure search with the learned potential PET-MAD and D3 (115 atoms): 174 s on 16 vCPUs (AMD EPYC).", "r²SCAN+rVV10 potentials and edges of a bulk crystal in our DFT code (8 atoms): 6 s on 16 vCPUs (Intel Xeon).", "HSE06 band edges of a bulk crystal in our DFT code (8 atoms): 6 s on 16 vCPUs (AMD EPYC).", "r²SCAN+rVV10 relaxation of a slab in our DFT code, 3 runs (35 to 115 atoms): 50 to 265 s each on 16 vCPUs (AMD EPYC).", "r²SCAN+rVV10 single point of a slab in our DFT code, 3 runs (35 to 115 atoms): 32 to 194 s each on 16 vCPUs (AMD EPYC)."]}